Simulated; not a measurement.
{"material": "VRh on 3C-SiC(001)", "family": "contacts to silicon carbide", "design": {"semiconductor": "3C-SiC", "face": "(001)", "contact": "VRh"}, "name": "VRh on 3C-SiC(001)", "semiconductor": "3C-SiC", "semiconductor_face": "(001)", "contact": "VRh", "contact_structure": "relaxed from COD 1523175", "contact_space_group": "P4/mmm", "spin": "none, so any magnetic order is left out", "terminating_element": null, "segregated_element": null, "method": "Periodic cells of alternating semiconductor and contact, each with two interfaces and its own orientation of the contact, which takes the strain. The learned potential PET-MAD chose each cell's endings and arrangement. Our DFT code then relaxed all but the semiconductor's middle in r²SCAN (PAW, 480 eV). A barrier joins r²SCAN's Fermi level to the bulk's HSE06 band edges through the electrostatic potential in that middle, with spin–orbit coupling in the valence edge. It and the interface energy are means of the cell's two interfaces. The interface energy is against the bulk semiconductor and the strained contact, whose strain energy is the learned potential's, at the chemical potentials given, which are in the middle of any range that is left free, and against the pure element for any added atoms. That with no reservoir has each cell at the potentials that favour it least, of those that the two crystals allow. A relaxation has settled once its forces are under 0.12 eV/Å and the next step promises under 0.03 eV, or once they are under 0.35 eV/Å and two steps have gained under 0.03 eV.", "check_against_measurements": {"summary": "This method failed its comparison with measurements on such contacts. Against 8 published barriers of cleanly laid or reacted contacts on bare 6H-SiC, it was 0.39 eV off (root mean square), and 0.18 eV too high on average. Seven more, on oxygen-covered 3C-SiC, were 0.71 eV too low. Over all 15, the difference between two contacts was 0.51 eV off, which is worse than the 0.41 eV of predicting none, and had the right sign in only 12 of 23 pairs that differ by 0.2 eV or more. Most compounds, and interface energies, are unchecked. The calculated gaps are 0.11 to 0.14 eV under the measured ones in Hara's thesis (Kyoto University). So these values are this method's, and aren't known to be a real contact's.", "properties": {}}, "notes": ["with one cell, the barrier is that of the arrangement found, and another search could give a different one", "every interface is clean and at 0 K; the search lets the outer 3 to 4 Å of each crystal mix, which for a reactive metal can take up most or all of the contact, as that may be only 11 Å thick", "the search is short and can miss the lowest arrangement, and the barriers have no image lowering or band bending", "the k-mesh is shifted to leave out the zone's centre, so states at a band's very edge aren't sampled; a negative barrier means that the Fermi level lies in the band, and its size is rough", "VASP supplied the band edges' small steps from the k-mesh to the true extrema, and the spin–orbit shift"], "electron_barrier_eV": 0.61, "hole_barrier_eV": 1.61, "hse06_band_gap_eV": 2.22, "interface_energy_J_per_m2": 1.29, "interface_energy_with_no_reservoir_J_per_m2": 2.01, "values_are": "means over the cells", "cells_without_a_result": 0, "barrier_standard_error_eV": 0.27, "barrier_standard_error_is": "from the 0.27 eV by which such a contact's cells usually scatter", "chemical_potentials_against_the_elements_eV": {"Si": -0.36, "C": -0.36, "V": -0.4, "Rh": -0.4}, "cells": [{"contact_face": "(001)", "contact_strains_percent": [1.3, 1.3], "area_angstrom2": 37.9, "formula": "C36Rh25Si40V20", "electron_barrier_eV": 0.61, "hole_barrier_eV": 1.61, "interface_energy_J_per_m2": 1.29, "k_mesh": [4, 4, 1], "largest_force_eV_per_angstrom": 0.173, "relaxation_settled": true, "thickest_mixed_layer_angstrom": 0.0, "contact_atoms": 45, "contact_atoms_over_3.6_angstrom_from_the_semiconductors": 33, "structure_from_the_learned_potential": {"lattice_angstrom": [[6.157, 0.0, 0.0], [0.0, 6.157, 0.0], [-2.856, -2.27, 37.54]], "species": ["V", "V", "V", "V", "V", "Rh", "Rh", "Rh", "Rh", "Rh", "Si", "Si", "Si", "Si", "C", "C", "C", "C", "Si", "Si", "Si", "Si", "C", "C", "C", "C", "Si", "Si", "Si", "Si", "C", "C", "C", "C", "Si", "Si", "Si", "Si", "C", "C", "C", "C", "Si", "Si", "Si", "Si", "C", "C", "C", "C", "Si", "Si", "Si", "Si", "C", "C", "C", "C", "Si", "Si", "Si", "Si", "C", "C", "C", "C", "Si", "Si", "Si", "Si", "C", "C", "C", "C", "Si", "Si", "Si", "Si", "C", "C", "C", "C", "Si", "Si", "Si", "Si", "Rh", "Rh", "Rh", "Rh", "Rh", "V", "V", "V", "V", "V", "Rh", "Rh", "Rh", "Rh", "Rh", "V", "V", "V", "V", "V", "Rh", "Rh", "Rh", "Rh", "Rh", "V", "V", "V", "V", "V", "Rh", "Rh", "Rh", "Rh", "Rh"], "cartesian_positions_angstrom": [[0.337, 0.886, -14.044], [1.458, 4.663, -14.047], [3.981, 5.757, -14.008], [2.668, 2.42, -13.976], [5.328, 3.624, -14.018], [4.618, 1.613, -12.619], [2.145, 0.435, -12.432], [0.9, 2.804, -12.26], [3.337, 4.157, -12.212], [5.896, 5.262, -12.179], [1.56, 4.653, -10.516], [4.307, 1.54, -10.32], [4.612, 4.616, -10.298], [1.863, 1.536, -10.309], [1.545, 3.118, -9.298], [1.534, 6.142, -9.273], [4.599, 6.158, -9.234], [4.631, 3.078, -9.238], [0.005, 6.162, -8.189], [0.021, 3.077, -8.192], [3.074, 3.1, -8.169], [3.059, 6.147, -8.154], [0.008, 1.542, -7.091], [0.003, 4.618, -7.092], [3.07, 1.549, -7.085], [3.074, 4.62, -7.063], [4.62, 1.543, -6.0], [4.623, 4.618, -5.992], [1.537, 1.542, -5.989], [1.533, 4.619, -5.985], [1.538, 0.002, -4.898], [1.537, 3.079, -4.897], [4.619, 0.004, -4.904], [4.619, 3.078, -4.902], [3.079, 3.079, -3.81], [3.079, 0.0, -3.81], [6.157, 3.079, -3.81], [6.157, 0.0, -3.81], [3.079, 4.618, -2.721], [3.079, 1.539, -2.721], [6.157, 4.618, -2.721], [6.157, 1.539, -2.721], [4.618, 1.539, -1.633], [4.618, 4.618, -1.633], [1.539, 1.539, -1.633], [1.539, 4.618, -1.633], [4.618, 3.079, -0.544], [4.618, 0.0, -0.544], [1.539, 3.079, -0.544], [1.539, 0.0, -0.544], [0.0, 0.0, 0.544], [0.0, 3.079, 0.544], [3.079, 0.0, 0.544], [3.079, 3.079, 0.544], [0.0, 1.539, 1.633], [0.0, 4.618, 1.633], [3.079, 1.539, 1.633], [3.079, 4.618, 1.633], [1.539, 4.618, 2.721], [1.539, 1.539, 2.721], [4.618, 4.618, 2.721], [4.618, 1.539, 2.721], [1.539, 0.0, 3.81], [1.539, 3.079, 3.81], [4.618, 0.0, 3.81], [4.618, 3.079, 3.81], [3.078, 3.078, 4.908], [3.079, -0.003, 4.9], [6.159, 3.082, 4.901], [6.158, -0.007, 4.897], [0.002, 1.534, 5.973], [3.073, 1.529, 5.995], [0.004, 4.619, 6.001], [3.08, 4.623, 6.001], [4.632, 1.519, 7.063], [1.522, 1.53, 7.08], [4.619, 4.619, 7.098], [1.544, 4.635, 7.102], [4.622, 3.058, 8.145], [1.543, 3.088, 8.148], [4.637, 6.149, 8.179], [1.504, 0.0, 8.212], [3.09, 0.331, 9.213], [0.007, 3.065, 9.21], [3.083, 2.762, 9.224], [6.119, 0.021, 9.423], [5.502, 4.338, 11.092], [0.458, 1.774, 11.122], [1.8, 5.493, 11.147], [4.172, 0.579, 11.344], [2.996, 3.05, 11.526], [1.005, 3.785, 12.923], [2.188, 1.092, 12.892], [6.121, 6.057, 12.952], [5.005, 2.413, 12.904], [3.685, 4.942, 12.948], [4.203, 0.594, 14.63], [1.744, 5.519, 14.833], [5.461, 4.274, 14.803], [2.984, 3.035, 14.529], [0.521, 1.821, 14.726], [2.465, 1.308, 16.458], [5.947, 0.079, 16.454], [3.595, 4.814, 16.452], [1.247, 3.555, 16.459], [4.72, 2.403, 16.461], [4.214, 0.587, 18.288], [1.746, 5.516, 18.076], [5.459, 4.28, 18.123], [2.984, 3.033, 18.394], [0.524, 1.818, 18.226], [2.27, 1.038, 19.99], [6.116, -0.114, 19.983], [3.604, 4.951, 19.991], [1.068, 3.803, 19.982], [4.946, 2.474, 19.986], [4.219, 0.586, 21.688], [1.744, 5.512, 21.914], [5.462, 4.29, 21.818], [2.981, 3.033, 21.577], [0.529, 1.818, 21.713]]}, "structure_relaxed_in_r2scan": {"lattice_angstrom": [[6.157, 0.0, 0.0], [0.0, 6.157, 0.0], [-3.003, -2.271, 37.682]], "species": ["V", "V", "V", "V", "V", "Rh", "Rh", "Rh", "Rh", "Rh", "Si", "Si", "Si", "Si", "C", "C", "C", "C", "Si", "Si", "Si", "Si", "C", "C", "C", "C", "Si", "Si", "Si", "Si", "C", "C", "C", "C", "Si", "Si", "Si", "Si", "C", "C", "C", "C", "Si", "Si", "Si", "Si", "C", "C", "C", "C", "Si", "Si", "Si", "Si", "C", "C", "C", "C", "Si", "Si", "Si", "Si", "C", "C", "C", "C", "Si", "Si", "Si", "Si", "C", "C", "C", "C", "Si", "Si", "Si", "Si", "C", "C", "C", "C", "Si", "Si", "Si", "Si", "Rh", "Rh", "Rh", "Rh", "Rh", "V", "V", "V", "V", "V", "Rh", "Rh", "Rh", "Rh", "Rh", "V", "V", "V", "V", "V", "Rh", "Rh", "Rh", "Rh", "Rh", "V", "V", "V", "V", "V", "Rh", "Rh", "Rh", "Rh", "Rh"], "cartesian_positions_angstrom": [[0.47, 0.952, -14.032], [1.596, 4.778, -14.045], [3.985, 5.878, -14.048], [2.788, 2.427, -13.981], [5.422, 3.634, -13.966], [4.729, 1.634, -12.614], [2.261, 0.487, -12.348], [1.013, 2.862, -12.274], [3.416, 4.197, -12.255], [5.98, 5.295, -12.151], [1.597, 4.648, -10.511], [4.358, 1.532, -10.334], [4.621, 4.609, -10.316], [1.766, 1.545, -10.291], [1.556, 3.126, -9.284], [1.528, 6.142, -9.264], [4.598, 6.151, -9.244], [4.629, 3.074, -9.244], [-0.006, 6.158, -8.183], [0.02, 3.069, -8.186], [3.082, 3.097, -8.161], [3.06, 6.149, -8.153], [0.007, 1.537, -7.088], [-0.005, 4.616, -7.097], [3.069, 1.545, -7.083], [3.071, 4.62, -7.07], [4.618, 1.541, -5.994], [4.618, 4.617, -5.995], [1.533, 1.539, -5.986], [1.528, 4.618, -5.99], [1.54, -0.002, -4.9], [1.539, 3.081, -4.901], [4.622, -0.003, -4.906], [4.621, 3.083, -4.904], [3.079, 3.079, -3.81], [3.079, 0.0, -3.81], [6.157, 3.079, -3.81], [6.157, 0.0, -3.81], [3.079, 4.618, -2.721], [3.079, 1.539, -2.721], [6.157, 4.618, -2.721], [6.157, 1.539, -2.721], [4.618, 1.539, -1.633], [4.618, 4.618, -1.633], [1.539, 1.539, -1.633], [1.539, 4.618, -1.633], [4.618, 3.079, -0.544], [4.618, 0.0, -0.544], [1.539, 3.079, -0.544], [1.539, 0.0, -0.544], [0.0, 0.0, 0.544], [0.0, 3.079, 0.544], [3.079, 0.0, 0.544], [3.079, 3.079, 0.544], [0.0, 1.539, 1.633], [0.0, 4.618, 1.633], [3.079, 1.539, 1.633], [3.079, 4.618, 1.633], [1.539, 4.618, 2.721], [1.539, 1.539, 2.721], [4.618, 4.618, 2.721], [4.618, 1.539, 2.721], [1.539, 0.0, 3.81], [1.539, 3.079, 3.81], [4.618, 0.0, 3.81], [4.618, 3.079, 3.81], [3.076, 3.08, 4.908], [3.077, -0.005, 4.899], [6.159, 3.079, 4.9], [6.159, -0.007, 4.895], [0.001, 1.532, 5.98], [3.074, 1.53, 5.998], [0.004, 4.619, 5.997], [3.083, 4.626, 6.004], [4.631, 1.526, 7.066], [1.52, 1.542, 7.082], [4.624, 4.613, 7.093], [1.544, 4.633, 7.1], [4.628, 3.064, 8.159], [1.543, 3.09, 8.159], [4.637, 6.147, 8.166], [1.496, 0.007, 8.216], [3.094, 0.268, 9.202], [0.012, 3.071, 9.236], [3.085, 2.825, 9.237], [6.104, 0.051, 9.429], [5.463, 4.396, 11.071], [0.401, 1.831, 11.167], [1.73, 5.566, 11.14], [4.114, 0.648, 11.29], [2.972, 3.123, 11.524], [1.004, 3.838, 12.884], [2.16, 1.177, 12.898], [6.02, 6.13, 12.953], [4.896, 2.404, 12.959], [3.613, 5.031, 12.944], [4.158, 0.638, 14.73], [1.695, 5.566, 14.804], [5.393, 4.319, 14.74], [2.92, 3.096, 14.588], [0.465, 1.871, 14.741], [2.374, 1.326, 16.501], [5.962, 0.066, 16.51], [3.56, 4.851, 16.491], [1.062, 3.653, 16.513], [4.75, 2.514, 16.51], [4.15, 0.626, 18.292], [1.698, 5.558, 18.205], [5.385, 4.328, 18.331], [2.928, 3.092, 18.349], [0.463, 1.861, 18.31], [2.249, 1.173, 20.091], [6.055, -0.005, 20.086], [3.507, 5.01, 20.098], [1.127, 3.771, 20.085], [4.767, 2.451, 20.088], [4.159, 0.63, 21.862], [1.692, 5.569, 22.01], [5.388, 4.325, 21.818], [2.912, 3.094, 21.821], [0.469, 1.872, 21.839]]}}], "notes_on_the_results": {"notes": ["the search could add or remove atoms at the chemical potentials given, as if from a reservoir, and the interface energy includes what that gained; had the two crystals been their only source, with pure elements left over, the same cells would give 2.01 J/m², or less if those elements reacted in turn"]}, "run_times": ["structure search with the learned potential PET-MAD (121 atoms): 990 s on 16 vCPUs (AMD EPYC).", "r²SCAN relaxation in our DFT code (121 atoms): 306 s on 16 vCPUs (Intel Xeon).", "r²SCAN single point in our DFT code (121 atoms): 733 s on 16 vCPUs (Intel Xeon)."]}